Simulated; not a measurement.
{"formula": "PdSeO3", "space_group": "P2_1/m", "property": "point defect", "of": {"defect": "O vacancy", "site": ["O", "4f", 0.2966, 0.5395, 0.2901]}, "method": {"name": "r²SCAN+rVV10 supercell at one k-point, searched from several starting structures in PBEsol, corrected for its size, and set against HSE06's band edges", "program": "VASP 6.6.1, with our DFT code for the band edges and the permittivity, and pydefect 0.10.1 for the correction", "known_error": "Seven anion vacancies' levels were 0.6 eV from measured ones on average; formation energies were 0.5 eV off for Schottky and Frenkel pairs, nearly all in halides, and a like calculation of neutral oxygen vacancies was 0.8 eV off."}, "notes": ["Charges from +2 to −2 were calculated, in a supercell of 60 atoms whose images lie 9.9 Å apart. There, at one mean-value k-point, away from Γ, VASP relaxed twelve defect structures with PBEsol, and then, with r²SCAN+rVV10, the best at each charge that the defect held. A relaxation stops, often at its first step in the second functional, once it is predicted to gain under 4 meV more in the first or 8 meV in the second, and that gain is counted. One that runs out of steps may have up to 50 meV left. The size correction (after Kumagai and Oba) uses a static permittivity of 5.1 to 7.5 by axis. Of two sites it is on the one that is lowest at a charge of +2, by 0.61 eV in PBEsol. Its other charges were started only there, and on another site its levels may differ.", "The remaining notes are on the crystal's structure and ground state.", "In our tests on compounds of Rh, Ir, Pd, Pt or Au with oxygen or a halogen, the gap in r²SCAN+rVV10 was typically 30 to 50% narrower than HSE06's, which may itself be too wide."], "caution": "Some of these results are doubtful; see the notes after them.", "structure": {"cell": {"a": 3.87, "b": 6.385, "c": 6.112, "beta": 96.4}, "sites": [["Pd", "2a", 0, 0, 0], ["Se", "2e", 0.4376, 0.25, 0.6696], ["O", "2e", 0.2926, 0.25, 0.9411], ["O", "4f", 0.2966, 0.5395, 0.2901]], "relaxed_in": "r²SCAN+rVV10", "starting_structure": "a measured one from the Crystallography Open Database"}, "values": {"host_band_gap_eV": 2.84, "stable_charges": [0, -1], "transition_levels": [{"charges": "0/-1", "above_valence_band_eV": 2.36, "below_conduction_band_eV": 0.48}], "formation_energy_with_fermi_level_at_valence_band_top_eV": {"0": 0.88, "-1": 3.25}, "formation_energy_with_fermi_level_in_mid_gap_eV": 0.88, "growth_for_these_energies": {"chemical_potentials_from_elements_at_0_K_eV": {"O": -0.92}, "in_equilibrium_with": ["solid PdO from the Materials Project", "solid PdSe₂O₅ from the Materials Project", "solid PdSe from the Materials Project"]}, "unpaired_electrons": {"0": 0, "-1": 1}, "capture_of_a_carrier": {"charge_before": -1, "captures": "hole", "zero_phonon_line_eV": 2.36, "relaxation_energy_eV": 0.22, "mean_phonon_energy_meV": 55, "huang_rhys_factor": 4.0, "classical_barrier_to_nonradiative_capture_eV": 5.17, "emission_peak_if_radiative_eV": 2.14, "emission_width_at_300_K_eV": 0.29}}, "ground_state": {"method": "r²SCAN+rVV10", "program": "our DFT code", "energy_above_hull_meV_per_atom": 5, "magnetic_order": "none"}, "notes_on_the_results": {"notes": ["Aligned by the mean electrostatic potential, HSE06's valence-band top lies 0.87 eV below r²SCAN+rVV10's, and its conduction-band bottom 0.63 eV above r²SCAN+rVV10's, whose gap is 1.34 eV with the supercell's settings. Unless it is said below, a deep level stays put while those edges move, so its depth changes by that edge's shift.", "At a charge of 0, its nearest Se (at first 1.69 Å away) moves about 0.5 Å inwards, and its nearest Pd (at first 2.02 Å away) moves about 0.1 Å inwards. At a charge of −1, with one unpaired electron and 52% of the atoms' spin on two Pd, its nearest Se (at first 1.69 Å away) moves about 0.55 Å inwards, and its nearest Pd (at first 2.02 Å away) moves about 0.1 Å inwards.", "By these energies the crystal can't form from O₂ at 1000 K and 1 bar (−1.10 eV for O), so, of the growths that its competing phases allow, the one that needs the least of that gas is taken, whether or not it is the best. These energies put the crystal 5 meV per atom above its competing phases of other formulas, which is within the functional's error, so it is taken as level with them, which narrows the chemical potentials' range or fixes them.", "At a charge of −1 the defect can capture a hole from the valence-band top, which frees 2.36 eV. The atoms then move, by 1.5 amu^½ Å in mass-weighted distance, and give 0.22 eV to phonons, so the emission peaks at 2.14 eV. Of that relaxation, 0.10 eV is the correction for the cell's size, mostly for the ions' polarisation beyond it. The motion and its forces are only those within the cell. By the forces that set off that motion, the phonons' mean energy is 55 meV, and so the Huang–Rhys factor is 4.0. That makes the band 0.26 eV wide at half its height in the cold, and 0.29 eV at 300 K. The two states' parabolas cross 5.2 eV up, which is the classical barrier to capture without light. Any error in HSE06's gap passes into these energies. Stiff modes rule the phonons' mean energy, so the Huang–Rhys factor is a lower bound. In our tests in GaN, this method's emission peaks were 0.15 to 0.9 eV too low.", "With the Fermi level at the valence-band top, the formation energy is 7.45 eV at a charge of −2. By these runs that charge is never stable, and in a larger cell the defect may not keep it.", "The level (0/−1) lies inside r²SCAN's own conduction band, and would leave the gap if it moved with that edge to HSE06's. In such a compound of Pd, HSE06's gap may be too wide as well as too narrow, and the levels' depths err with it. The edges' error also passes into the formation energies of charged states, and of those with a shallow or localised carrier."]}, "run_times": {"this_property": ["Our DFT code, r²SCAN single point, 2 runs (10 atoms): 4 s (60 k-points) and 9 s (240 k-points) on 4 vCPUs (Intel Xeon 6975P-C).", "Our DFT code, r²SCAN single point with band energies, 4 runs (10 atoms): from 6 s (60 k-points, bands at 29 k-points) to 31 s (60 k-points, bands at 144 k-points) on 4 vCPUs (Intel Xeon), summing to 61 s.", "Our DFT code, HSE06 single point with band energies (10 atoms, 112 k-points, bands at 3 k-points): 76 s on 16 vCPUs (AMD EPYC).", "Our DFT code, r²SCAN DFPT Γ-point phonons, permittivity and Born charges with their ground state (10 atoms, 108 k-points, further k-points of its own for the field's response): 64 s on 4 vCPUs (AMD EPYC 9R45).", "pydefect, finite-size charge corrections, 12 runs: 2 to 3 s each on 4 vCPUs, summing to 31 s.", "Its runs, timed or not, include those on the perfect crystal, and any on an element, but not those behind its hull of competing phases."]}}